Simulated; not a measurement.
{"material": "Pm-3m ScRh₃(110) on Pnma PtSi(101)", "family": "joints between two conductors", "design": {"substrate": "PtSi", "film": "ScRh3", "fit": 1}, "method": "One abrupt interface between two stoichiometric slabs in vacuum, at 0 K, with the film strained to the substrate. Indices are on the axes of each space group's standard setting. Each crystal was relaxed beforehand in r²SCAN+rVV10 in VASP. The learned potential PET-MAD ranked its faces and endings, and with D3 chose the arrangement, and but for magnetic metals and some other magnets set the film's thinning and inner displacements and each slab's far face, which DFT holds as they are. r²SCAN+rVV10 in our DFT code (PAW, 480 eV, dipole correction) relaxed up to 6 Å on each side of the interface, and the same atoms of each slab alone, for up to three pairs of endings. The values are those of the pair with the highest work of separation less the cost of its two cuts, which is the potential's less what the bare slabs gain in DFT.", "check_against_measurements": {"summary": "The works were compared with published values for 30 pairs. The 6 pairs of solid elements, whose values rest on estimated surface energies, were 0.27 J/m² off (root mean square), but the 24 of a metal on a carbide, nitride or boride, mostly measured as liquid drops and then raised by 28% (the median by which the solid metals' calculated surface energies exceed their liquids' measured surface tensions), were 1.3 J/m² too high on average, and their differences hardly beat predicting none (1.15 against 1.26 J/m²). The work functions of 41 faces, nearly all of elements, were 0.31 eV off, and 0.11 eV too low on average. Works between other compounds, and the distance, are unchecked. About a fifth of the library was added after this comparison: most of its magnets, ordered alloys and semimetals, every crystal of over 24 atoms, and those with Pr, Nd or a noble gas.", "properties": {"work of separation": {"bar": "missed, with an error in a change of 1.18 J/m², against a bar of 0.45 and 1.44 for predicting no change", "least_change_taken_as_resolved": "1.45 J/m²"}, "contact potential": {"bar": "missed, with an error in a change of 0.41 eV, against a bar of 0.30 and 0.82 for predicting no change", "least_change_taken_as_resolved": "0.45 eV"}}}, "warnings": ["Nothing tests how far the two crystals would react in time, or whether this interface could be grown. Other faces, endings or oxygen contents can give very different values."], "substrate": {"formula": "PtSi", "space_group": "Pnma", "lattice_lengths_A": [5.611, 3.606, 5.932], "face": "(101)", "cells_in_the_ending": 1, "outer_planes_before_relaxing": "Pt₂Si, Si at 0.9 Å, Si at 1.7 Å, Pt₂Si at 2.5 Å", "on_the_relaxed_bare_face": "each element's outermost atom lies at a depth of 0.0 Å for Si and 0.1 Å for Pt", "bare_work_function_eV": 5.13}, "film": {"formula": "ScRh3", "space_group": "Pm-3m", "lattice_lengths_A": [3.891, 3.891, 3.891], "face": "(110)", "cells_in_the_ending": 1, "outer_planes_before_relaxing": "Rh₂, ScRh at 1.4 Å, Rh₂ at 2.8 Å", "on_the_relaxed_bare_face": "each element's outermost atom lies at a depth of 0.0 Å for Rh and 1.2 Å for Sc", "note": "The lattice lengths are the unstrained crystal's, and the bare levels the strained film's.", "bare_work_function_eV": 4.49}, "fit": "4 cells of ScRh₃(110) on 3 of PtSi(101), with [001] along [10-1], in 88.3 Å² and 152 atoms; the film is strained by +4.9% and −1.7% in the plane and −1.4% along its normal", "values": {"work_of_separation_J_per_m2": 4.2, "shortest_distance_across_A": 2.23, "contact_potential_eV": -0.64}, "standard_errors": {}, "definitions": {"work_of_separation_J_per_m2": "The energy to part the interface into two relaxed slabs, with the film still strained.", "shortest_distance_across_A": "The shortest distance between an atom of the substrate and one of the film.", "contact_potential_eV": "The film's work function less the substrate's, on the bare faces that join."}, "search": ["the learned potential PET-MAD, with D3's dispersion, relaxed 32 placings of 2 pairs of endings, and has a work of separation of 4.32 J/m² for this one", "PtSi ends, before relaxing and in one cell of its face, in Pt₂Si, Si at 0.9 Å, Si at 1.7 Å, Pt₂Si at 2.5 Å", "ScRh₃ ends, before relaxing and in one cell of its face, in Rh₂, ScRh at 1.4 Å, Rh₂ at 2.8 Å"], "other_endings": ["in the same DFT with ScRh₃ ending in ScRh, Rh₂ at 1.4 Å, ScRh at 2.8 Å, which ranks 0.67 J/m² behind: contact potential −1.33 eV and work of separation 3.54 J/m², with a bare work function of 3.80 eV for ScRh₃ and Rh–Si nearest across (its joined cell's furthest atom, of Sc, moved 0.43 Å)"], "bonding": "shortest distance across 2.23 Å (Rh–Si, the film's atom first); contacts within 1.17 times their covalent radii and 0.7 Å of both atoms' shortest: Rh–Si 11.3 per nm² at 2.23–2.88 Å, Rh–Pt 21.5 per nm² at 2.69–3.01 Å, Sc–Pt 6.8 per nm² at 2.93–3.45 Å", "structure": {"cell_A": [[0.0, 8.165, 0.0], [-10.818, 0.0, 0.0], [0.0, 0.0, 38.4]], "symbols": "Pt Pt Si Si Si Si Pt Pt Pt Pt Si Si Si Si Pt Pt Pt Pt Si Si Si Si Pt Pt Pt Pt Si Si Si Si Pt Pt Pt Pt Si Si Si Si Pt Pt Pt Pt Si Si Si Si Pt Pt Pt Pt Si Si Si Si Pt Pt Pt Pt Si Si Si Si Pt Pt Pt Pt Si Si Si Si Pt Pt Sc Rh Rh Rh Sc Rh Rh Rh Sc Rh Rh Rh Sc Rh Rh Rh Sc Rh Rh Rh Sc Rh Rh Rh Sc Rh Rh Rh Sc Rh Rh Rh Sc Rh Rh Rh Sc Rh Rh Rh Sc Rh Rh Rh Sc Rh Rh Rh Sc Rh Rh Rh Sc Rh Rh Rh Sc Rh Rh Rh Sc Rh Rh Rh Sc Rh Rh Rh Sc Rh Rh Rh Sc Rh Rh Rh Sc Rh Rh Rh", "substrate_atoms": 72, "positions_from_the_learned_potential_A": [[-4.51, 4.35, 7.23], [-6.31, 0.2, 7.27], [-6.31, 5.94, 7.14], [-6.31, 2.58, 7.8], [-4.51, 0.48, 8.7], [-4.5, 5.23, 9.38], [-4.51, 2.79, 9.63], [-6.3, 6.8, 9.66], [-4.5, 0.4, 11.15], [-6.32, 4.45, 11.22], [-6.31, 2.04, 11.33], [-6.31, 6.82, 12.04], [-4.51, 4.74, 12.81], [-4.5, 1.37, 13.48], [-4.51, 7.13, 13.65], [-6.32, 3.01, 13.68], [-4.53, 4.71, 15.18], [-6.34, 0.67, 15.24], [-6.33, 6.4, 15.4], [-6.3, 2.98, 16.14], [-4.49, 0.94, 16.9], [-4.58, 5.78, 17.35], [-4.5, 3.29, 17.65], [-6.29, 7.39, 17.61], [-0.91, 4.35, 7.23], [-2.71, 0.2, 7.27], [-2.71, 5.94, 7.14], [-2.71, 2.58, 7.8], [-0.9, 0.48, 8.7], [-0.89, 5.23, 9.38], [-0.91, 2.79, 9.63], [-2.7, 6.8, 9.66], [-0.9, 0.4, 11.15], [-2.71, 4.45, 11.22], [-2.7, 2.04, 11.33], [-2.7, 6.82, 12.04], [-0.9, 4.74, 12.81], [-0.9, 1.37, 13.48], [-0.91, 7.12, 13.64], [-2.7, 3.01, 13.7], [-0.88, 4.71, 15.2], [-2.7, 0.62, 15.25], [-2.69, 6.35, 15.45], [-2.68, 2.98, 16.16], [-0.92, 0.92, 16.98], [-0.78, 5.75, 17.42], [-0.86, 3.28, 17.68], [-2.71, 7.29, 17.7], [-8.12, 4.35, 7.23], [-9.92, 0.2, 7.27], [-9.92, 5.94, 7.14], [-9.92, 2.58, 7.8], [-8.11, 0.48, 8.7], [-8.11, 5.23, 9.38], [-8.12, 2.79, 9.63], [-9.91, 6.8, 9.66], [-8.11, 0.4, 11.15], [-9.92, 4.45, 11.22], [-9.91, 2.04, 11.33], [-9.92, 6.82, 12.04], [-8.11, 4.74, 12.81], [-8.11, 1.37, 13.48], [-8.11, 7.13, 13.64], [-9.9, 3.02, 13.68], [-8.11, 4.76, 15.22], [-9.92, 0.69, 15.22], [-9.91, 6.4, 15.38], [-9.9, 2.97, 16.14], [-8.12, 0.94, 17.24], [-8.14, 5.75, 17.54], [-8.1, 3.31, 17.65], [-9.93, 7.42, 17.57], [-2.86, 3.24, 31.26], [-0.15, 3.23, 31.2], [-1.5, 5.28, 30.02], [-4.23, 5.28, 30.02], [-5.57, 3.24, 28.62], [-2.86, 3.24, 28.68], [-4.21, 5.28, 27.31], [-1.51, 5.28, 27.31], [-2.86, 3.24, 25.96], [-5.57, 3.24, 25.96], [-1.51, 5.28, 24.6], [-4.21, 5.28, 24.6], [-5.58, 3.23, 23.24], [-2.86, 3.22, 23.24], [-4.22, 5.28, 22.02], [-1.5, 5.27, 21.99], [-2.87, 3.08, 20.49], [-5.51, 3.2, 20.47], [-1.62, 5.26, 19.44], [-4.12, 5.29, 19.47], [-8.26, 3.24, 31.26], [-5.56, 3.23, 31.2], [-6.9, 5.28, 30.02], [-9.64, 5.28, 30.02], [-0.16, 3.24, 28.62], [-8.27, 3.24, 28.68], [-9.62, 5.28, 27.31], [-6.92, 5.28, 27.31], [-8.27, 3.24, 25.96], [-0.16, 3.24, 25.96], [-6.92, 5.28, 24.6], [-9.62, 5.28, 24.6], [-0.13, 3.23, 23.25], [-8.27, 3.24, 23.25], [-9.62, 5.3, 21.86], [-6.93, 5.29, 21.9], [-8.27, 3.29, 20.56], [-0.2, 3.23, 20.51], [-6.71, 5.23, 19.24], [-9.77, 5.19, 19.13], [-2.86, 7.32, 31.26], [-0.15, 7.32, 31.2], [-1.5, 1.2, 30.02], [-4.23, 1.2, 30.02], [-5.57, 7.32, 28.62], [-2.86, 7.32, 28.68], [-4.21, 1.2, 27.31], [-1.51, 1.2, 27.31], [-2.86, 7.32, 25.96], [-5.57, 7.32, 25.96], [-1.51, 1.2, 24.6], [-4.21, 1.2, 24.6], [-5.59, 7.33, 23.24], [-2.86, 7.32, 23.31], [-4.23, 1.19, 21.94], [-1.49, 1.19, 21.94], [-2.85, 7.4, 20.67], [-5.58, 7.35, 20.49], [-1.45, 1.12, 19.23], [-4.25, 1.05, 19.18], [-8.26, 7.32, 31.26], [-5.56, 7.32, 31.2], [-6.9, 1.2, 30.02], [-9.64, 1.2, 30.02], [-0.16, 7.32, 28.62], [-8.27, 7.32, 28.68], [-9.62, 1.2, 27.31], [-6.92, 1.2, 27.31], [-8.27, 7.32, 25.96], [-0.16, 7.32, 25.96], [-6.92, 1.2, 24.6], [-9.62, 1.2, 24.6], [-0.13, 7.33, 23.21], [-8.27, 7.32, 23.17], [-9.62, 1.2, 21.83], [-6.95, 1.2, 21.89], [-8.29, 7.34, 20.34], [-0.13, 7.33, 20.42], [-6.86, 1.3, 19.23], [-9.65, 1.43, 19.1]], "relaxed_positions_A": [[-4.51, 4.35, 7.23], [-6.31, 0.2, 7.27], [-6.31, 5.94, 7.14], [-6.31, 2.58, 7.8], [-4.51, 0.48, 8.7], [-4.5, 5.23, 9.38], [-4.51, 2.79, 9.63], [-6.3, 6.8, 9.66], [-4.5, 0.4, 11.15], [-6.32, 4.45, 11.22], [-6.31, 2.04, 11.33], [-6.31, 6.82, 12.04], [-4.51, 4.74, 12.81], [-4.51, 1.4, 13.49], [-4.5, 7.15, 13.63], [-6.32, 3.04, 13.68], [-4.53, 4.78, 15.18], [-6.3, 0.7, 15.21], [-6.32, 6.44, 15.41], [-6.3, 3.01, 16.15], [-4.48, 0.98, 16.92], [-4.58, 5.8, 17.4], [-4.46, 3.33, 17.63], [-6.3, 7.43, 17.61], [-0.91, 4.35, 7.23], [-2.71, 0.2, 7.27], [-2.71, 5.94, 7.14], [-2.71, 2.58, 7.8], [-0.9, 0.48, 8.7], [-0.89, 5.23, 9.38], [-0.91, 2.79, 9.63], [-2.7, 6.8, 9.66], [-0.9, 0.4, 11.15], [-2.71, 4.45, 11.22], [-2.7, 2.04, 11.33], [-2.7, 6.82, 12.04], [-0.9, 4.74, 12.81], [-0.89, 1.39, 13.49], [-0.91, 7.15, 13.63], [-2.7, 3.03, 13.69], [-0.89, 4.77, 15.19], [-2.7, 0.65, 15.24], [-2.7, 6.4, 15.47], [-2.67, 3.02, 16.14], [-0.94, 0.97, 16.97], [-0.81, 5.79, 17.44], [-0.86, 3.32, 17.65], [-2.71, 7.33, 17.71], [-8.12, 4.35, 7.23], [-9.92, 0.2, 7.27], [-9.92, 5.94, 7.14], [-9.92, 2.58, 7.8], [-8.11, 0.48, 8.7], [-8.11, 5.23, 9.38], [-8.12, 2.79, 9.63], [-9.91, 6.8, 9.66], [-8.11, 0.4, 11.15], [-9.92, 4.45, 11.22], [-9.91, 2.04, 11.33], [-9.92, 6.82, 12.04], [-8.11, 4.74, 12.81], [-8.11, 1.4, 13.5], [-8.11, 7.16, 13.64], [-9.91, 3.05, 13.68], [-8.12, 4.81, 15.22], [-9.94, 0.71, 15.2], [-9.92, 6.44, 15.39], [-9.88, 3.0, 16.14], [-8.13, 0.98, 17.29], [-8.15, 5.8, 17.55], [-8.1, 3.34, 17.68], [-9.95, 7.46, 17.58], [-2.83, 3.26, 31.28], [-0.12, 3.26, 31.22], [-1.46, 5.3, 30.04], [-4.2, 5.3, 30.04], [-5.54, 3.26, 28.64], [-2.83, 3.26, 28.71], [-4.18, 5.3, 27.34], [-1.48, 5.3, 27.34], [-2.83, 3.26, 25.98], [-5.54, 3.26, 25.98], [-1.48, 5.3, 24.63], [-4.18, 5.3, 24.63], [-5.56, 3.24, 23.22], [-2.83, 3.25, 23.27], [-4.15, 5.3, 22.05], [-1.5, 5.3, 22.03], [-2.85, 3.07, 20.46], [-5.51, 3.23, 20.46], [-1.6, 5.28, 19.47], [-4.1, 5.31, 19.52], [-8.23, 3.26, 31.28], [-5.53, 3.26, 31.22], [-6.87, 5.3, 30.04], [-9.61, 5.3, 30.04], [-0.13, 3.26, 28.64], [-8.24, 3.26, 28.71], [-9.59, 5.3, 27.34], [-6.89, 5.3, 27.34], [-8.24, 3.26, 25.98], [-0.13, 3.26, 25.98], [-6.89, 5.3, 24.63], [-9.59, 5.3, 24.63], [-0.1, 3.25, 23.23], [-8.24, 3.25, 23.3], [-9.58, 5.31, 21.91], [-6.91, 5.3, 21.93], [-8.25, 3.3, 20.61], [-0.18, 3.26, 20.5], [-6.72, 5.29, 19.26], [-9.73, 5.24, 19.17], [-2.83, 7.34, 31.28], [-0.12, 7.34, 31.22], [-1.46, 1.22, 30.04], [-4.2, 1.22, 30.04], [-5.54, 7.34, 28.64], [-2.83, 7.34, 28.71], [-4.18, 1.22, 27.34], [-1.48, 1.22, 27.34], [-2.83, 7.34, 25.98], [-5.54, 7.34, 25.98], [-1.48, 1.22, 24.63], [-4.18, 1.22, 24.63], [-5.56, 7.35, 23.24], [-2.83, 7.35, 23.34], [-4.19, 1.22, 21.97], [-1.49, 1.23, 21.97], [-2.82, 7.45, 20.68], [-5.57, 7.36, 20.51], [-1.38, 1.13, 19.25], [-4.27, 1.06, 19.2], [-8.23, 7.34, 31.28], [-5.53, 7.34, 31.22], [-6.87, 1.22, 30.04], [-9.61, 1.22, 30.04], [-0.13, 7.34, 28.64], [-8.24, 7.34, 28.71], [-9.59, 1.22, 27.34], [-6.89, 1.22, 27.34], [-8.24, 7.34, 25.98], [-0.13, 7.34, 25.98], [-6.89, 1.22, 24.63], [-9.59, 1.22, 24.63], [-0.1, 7.36, 23.2], [-8.24, 7.34, 23.23], [-9.57, 1.21, 21.89], [-6.93, 1.2, 21.93], [-8.26, 7.36, 20.36], [-0.11, 7.33, 20.43], [-6.85, 1.31, 19.28], [-9.61, 1.42, 19.19]], "largest_force_eV_per_A": 0.075}, "run_times": ["structure search with the learned potential PET-MAD and D3 (152 atoms): 305 s on 16 vCPUs (AMD EPYC).", "r²SCAN+rVV10 relaxation of a slab in our DFT code, 5 runs (72 to 152 atoms): 86 to 851 s each on 16 vCPUs (AMD EPYC).", "r²SCAN+rVV10 single point of a slab in our DFT code, 2 runs (152 atoms): 195 to 359 s each on 60 vCPUs (AMD EPYC).", "r²SCAN+rVV10 single point of a slab in our DFT code, 3 runs (72 to 80 atoms): 50 to 187 s each on 16 vCPUs (AMD EPYC, Intel Xeon)."]}